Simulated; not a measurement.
{"formula": "C16H16F3NO4", "space_group": "P-1", "property": "Bader charges", "method": {"name": "r²SCAN+rVV10, with Bader's analysis of the density", "program": "our DFT code", "known_error": "In our tests on over 100 crystals, our DFT code's and VASP's mean charges of an element differed by 0.01 e in the median, and by about 0.3 e at most, in perchlorates, where our DFT code's match a calculation with all the electrons."}, "notes": ["Sites are numbered by element in the order of the structure's list, and are given only where an element's atoms differ by 0.05 e or more.", "A Bader charge is not an oxidation state: in a salt it's usually smaller, and in an alloy it also counts how the atoms share the space.", "Our own script averages the atoms' charges, and gives any maximum of the density on a bond between two like atoms of a non-metal or metalloid to those atoms.", "The remaining notes are on the crystal's structure and ground state.", "In a crystal of molecules, the gap in r²SCAN+rVV10 was typically 35 to 45% narrower than by G₀W₀ in our tests."], "structure": {"cell": {"a": 6.755, "b": 10.13, "c": 11.044, "alpha": 104.46, "beta": 102.8, "gamma": 94.52}, "sites": [["C", "2i", 0.0601, 0.2007, 0.1736], ["C", "2i", 0.0858, 0.8077, 0.9536], ["C", "2i", 0.2029, 0.3273, 0.2608], ["C", "2i", 0.2158, 0.4567, 0.2153], ["C", "2i", 0.2104, 0.988, 0.6179], ["C", "2i", 0.2279, 0.3768, 0.4021], ["C", "2i", 0.2413, 0.3113, 0.4985], ["C", "2i", 0.2397, 0.5204, 0.432], ["C", "2i", 0.2427, 0.7068, 0.318], ["C", "2i", 0.2659, 0.3913, 0.626], ["C", "2i", 0.2618, 0.5996, 0.5565], ["C", "2i", 0.2747, 0.534, 0.6547], ["C", "2i", 0.2847, 0.2051, 0.1855], ["C", "2i", 0.2947, 0.3944, 0.846], ["C", "2i", 0.3411, 0.0293, 0.7547], ["C", "2i", 0.3868, 0.1041, 0.2458], ["H", "2i", -0.0012, 0.1362, 0.2254], ["H", "2i", 0.1032, 0.8945, 0.5994], ["H", "2i", 0.1138, 0.7531, 0.3472], ["H", "2i", 0.1207, 0.0702, 0.6043], ["H", "2i", 0.1553, 0.4397, 0.8545], ["H", "2i", 0.2369, 0.2009, 0.4786], ["H", "2i", 0.2381, 0.709, 0.2195], ["H", "2i", 0.2496, 0.0568, 0.8246], ["H", "2i", 0.2693, 0.7104, 0.5788], ["H", "2i", 0.2914, 0.5952, 0.7527], ["H", "2i", 0.3108, 0.3196, 0.9016], ["H", "2i", 0.3035, 0.9717, 0.5478], ["H", "2i", 0.341, 0.2272, 0.1069], ["H", "2i", 0.3864, 0.7652, 0.3827], ["H", "2i", 0.4286, 0.474, 0.8834], ["H", "2i", 0.4608, 0.1148, 0.7705], ["O", "2i", 0.2152, 0.463, 0.1065], ["O", "2i", 0.2818, 0.3195, 0.7158], ["O", "2i", 0.3161, 0.043, 0.3116], ["O", "2i", 0.438, 0.9155, 0.7884], ["N", "2i", 0.2281, 0.5647, 0.3206], ["F", "2i", 0.0053, 0.198, 0.9514], ["F", "2i", 0.2089, 0.931, 0.994], ["F", "2i", 0.2108, 0.7107, 0.9465]], "relaxed_in": "r²SCAN+rVV10", "starting_structure": "a measured one from the Crystallography Open Database"}, "values": {"mean_charges_e": {"C": 0.44, "H": 0.06, "O": -1.19, "N": -1.33, "F": -0.68}, "charges_of_unlike_sites_e": {"C1": -0.01, "C2": 1.87, "C3": -0.03, "C4": 1.54, "C5": -0.02, "C6": 0.0, "C7": -0.01, "C8": 0.37, "C9": 0.34, "C10": 0.52, "C11": 0.01, "C12": -0.02, "C13": -0.03, "C14": 0.45, "C15": 0.42, "C16": 1.69, "H1": 0.12, "H2": 0.01, "H3": 0.05, "H4": 0.05, "H5": 0.06, "H6": 0.09, "H7": 0.09, "H8": 0.05, "H9": 0.06, "H10": 0.07, "H11": 0.05, "H12": 0.04, "H13": 0.12, "H14": 0.05, "H15": 0.06, "H16": 0.07, "O1": -1.23, "O2": -1.17, "O3": -1.23, "O4": -1.14}, "mean_basin_volumes_Å3": {"C": 8.1, "H": 6.3, "O": 15.9, "N": 10.8, "F": 15.0}}, "ground_state": {"method": "r²SCAN+rVV10", "program": "our DFT code", "energy_above_hull_meV_per_atom": 260, "magnetic_order": "none"}, "notes_on_the_results": {"notes": ["The remaining notes are on the crystal's structure and ground state.", "Its volume ends 6% smaller than in the measured structure from which it began. The calculation leaves out thermal and zero-point expansion."]}, "run_times": {"this_property": ["Our DFT code, r²SCAN+rVV10 single point with Bader charges (80 atoms, 60 k-points): 39 s on 16 vCPUs (AMD EPYC)."]}}